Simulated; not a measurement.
{"material": "amorphous Sb₃₆Se₆₄", "nominal_atomic_percent": {"Sb": 36.0, "Se": 64.0}, "how_its_cells_were_made": "A learned potential (a NEP) cooled 6 melts of about 100 atoms (starting temperature 1200 K) at 0.7 to 2.1 K/ps, under 0.3 GPa, and another, PET-MAD, annealed them. VASP, in r²SCAN+rVV10 without spin, then relaxed each glass's atoms and volume at 0 K. The melts were cooled under a load, which was chosen to bring six trial glasses near their measured densities. So fast a quench leaves more disorder than a real glass has, and the composition may really crystallise or unmix.", "cell": "Number 3 of 6. One cell's values scatter about the glass's.", "atoms_in_the_cell": {"Sb": 36, "Se": 64}, "structure": {"method": "A learned potential's quench, last relaxed in r²SCAN+rVV10 by our DFT code.", "cubic_cell_side_angstrom": 14.59, "positions_angstrom": {"Sb": [[0.39, 8.88, 6.45], [10.07, 11.97, 3.17], [11.05, 3.43, 6.98], [3.32, 6.01, 5.29], [0.28, 14.23, 9.47], [8.84, 9.51, 0.88], [12.56, 3.94, 12.9], [11.18, 0.92, 10.59], [0.33, 3.16, 1.38], [7.48, 11.96, 8.99], [4.83, 0.52, 7.11], [14.3, 11.65, 3.56], [7.09, 6.51, 13.53], [2.84, 13.07, 0.13], [7.14, 2.85, 13.12], [3.6, 10.51, 4.51], [9.63, 5.08, 10.49], [8.12, 0.01, 1.75], [8.0, 4.87, 4.8], [11.93, 13.17, 13.65], [6.09, 13.98, 12.59], [0.84, 6.59, 14.29], [5.42, 2.66, 2.57], [3.32, 11.63, 11.24], [11.38, 9.34, 5.72], [9.28, 10.24, 11.81], [4.24, 8.43, 1.12], [13.09, 6.71, 9.4], [2.34, 7.26, 11.0], [2.03, 0.05, 3.87], [6.63, 7.51, 7.67], [3.6, 2.32, 10.3], [1.21, 2.48, 7.13], [7.27, 10.69, 5.6], [14.53, 10.38, 13.48], [13.55, 5.19, 4.86]], "Se": [[8.73, 11.64, 13.93], [8.92, 10.25, 7.57], [7.36, 14.32, 4.28], [6.56, 8.22, 5.19], [1.93, 2.58, 4.52], [12.19, 3.51, 1.43], [8.44, 0.54, 13.17], [12.75, 4.22, 10.29], [3.75, 5.08, 0.31], [4.15, 6.66, 7.67], [13.42, 8.39, 4.36], [9.63, 8.15, 13.41], [1.31, 10.95, 9.76], [0.94, 3.75, 13.56], [11.71, 11.94, 5.19], [0.91, 11.36, 5.91], [7.34, 6.4, 10.93], [5.93, 8.84, 13.73], [2.59, 9.09, 8.92], [14.09, 14.24, 3.66], [13.15, 2.65, 5.66], [0.84, 5.61, 2.16], [9.75, 6.27, 1.84], [7.92, 2.63, 1.77], [11.74, 5.95, 6.59], [14.59, 8.89, 0.96], [11.27, 10.18, 1.75], [9.77, 3.0, 4.78], [7.11, 3.02, 10.42], [5.26, 6.09, 1.85], [1.01, 5.59, 6.5], [2.27, 11.56, 2.59], [13.02, 0.7, 12.44], [6.8, 10.3, 10.85], [3.93, 2.95, 7.72], [2.49, 13.91, 12.21], [2.73, 0.86, 1.44], [0.98, 2.0, 10.26], [2.56, 10.22, 13.34], [1.41, 14.47, 7.13], [5.4, 12.54, 0.07], [1.85, 5.07, 9.95], [7.8, 0.83, 9.74], [5.48, 11.5, 7.38], [4.88, 1.55, 13.33], [7.44, 1.02, 7.46], [14.16, 12.58, 0.32], [12.61, 0.5, 8.48], [12.75, 9.6, 7.89], [4.35, 14.42, 9.53], [5.86, 3.42, 5.01], [7.92, 5.25, 7.38], [4.88, 5.16, 12.78], [5.3, 0.1, 3.16], [12.37, 11.78, 11.45], [10.42, 12.95, 10.69], [10.73, 14.29, 2.19], [5.49, 10.1, 2.63], [12.8, 6.51, 13.69], [14.39, 7.91, 11.44], [10.74, 7.47, 10.19], [2.37, 8.23, 4.14], [9.91, 4.41, 12.99], [11.96, 5.9, 1.56]]}}, "density": {"method": "The volume that VASP's r²SCAN+rVV10 gave after the learned potential's quench.", "known_error": "It was about 4% under the measured density in 32 chalcogenide glasses and films.", "g_per_cm3": 5.05}, "thermal_conductivity": {"method": "Calculated by the harmonic theory of Allen and Feldman, in r²SCAN+rVV10 without spin, by our plane-wave PAW DFT code. That relaxed the cell's atoms again at its volume, to 0.003 eV/Å, and found its force constants by perturbation theory, at 300 eV and Γ. They were interpolated to 4×4×4 wavevectors, with the long-ranged forces of the Born charges. A mode's diffusivity sums its couplings to the others by the heat flux, and we gave that sum's delta function a Gaussian's standard deviation of 0.33 meV, which is four spacings of the lower half of the modes. The modes have Bose–Einstein statistics, and the structure is frozen at every temperature. Anharmonicity, the long free paths of sound waves, any electrons' heat and a film's interfaces are left out.", "known_error": "It usually reads low, and it failed its check on changes. For about 35 chalcogenide glasses and films at room temperature, it gave a median of about 0.75 of the measured value, and 0.6 to 1.15 for eight in ten. Most bulk selenides read about 0.7, as did Ge₂Sb₂Te₅, the best-measured film, while one laboratory's films and two Te-rich glasses mostly read high. It followed the changes among bulk Ge–Ga–Se glasses, but among like tellurides it did worse than assuming none. Other temperatures are unchecked, and many such glasses soften or crystallise below 600 K.", "at_300_k_w_per_m_k": 0.152, "along_x_y_and_z_at_300_k_w_per_m_k": [0.157, 0.152, 0.146], "by_temperature_w_per_m_k": {"100 K": 0.135, "150 K": 0.145, "200 K": 0.149, "250 K": 0.151, "300 K": 0.152, "400 K": 0.153, "500 K": 0.153, "600 K": 0.154}}, "notes_on_the_results": {"remarks": ["1 of the 6 melts showed Bragg peaks at first, and ended amorphous only when cooled again, faster."]}, "run_times": ["r²SCAN+rVV10 relaxation, perturbation theory with a field and Allen–Feldman sums in our DFT code (100 atoms): 1,026 s on 16 vCPUs (AMD EPYC)."]}